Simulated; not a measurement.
{"property": "binding of a point defect to a dislocation", "host": "ZnS", "host_structure": "zinc-blende", "dislocation": "30° Shockley partial", "burgers_vector": "1/6⟨112⟩, 2.20 Å long", "line": "⟨110⟩", "glide_plane": "{111}", "core": "S core", "form": "glide set, unreconstructed", "defect": "As in place of S", "series": ["Substitutes for S, and its vacancy, at the 30° Shockley partial (S core) in ZnS, by defect", "As in place of S at the dislocations of ZnS, by dislocation"], "definition": "The defect's energy in the perfect crystal less that at its best place found at the core, each over the same cell without it, so that a positive value means attraction. The defect is defined by the atoms added and removed, and may take any shape. The main value has the Fermi level at the middle of each method's own gap, and on each side the charge that HSE06 makes stable there, among those found. The cores' own bands keep their filling.", "cell": "A periodic cell of 576 atoms, 15.2 Å long along the line, has two straight dislocations of opposite sign, joined by a ribbon of intrinsic stacking fault. Each lies 18 Å from the nearest other, and the cell was strained to cancel its mean stress, except along the line. The two cores are chemically unlike, and can carry opposite charges, which shifts each one's electrostatic potential. One dislocation takes the defect.", "method": "Plane-wave PAW DFT in our DFT code, at 0 K, with no vibrations or spin–orbit coupling. Every run has a cutoff of 330 eV (the middle of its fade, and below the program's default for many elements) and Gaussian smearing of 0.01 eV. r²SCAN relaxed the structures, at its own lattice. The values in HSE06 and a dielectric-dependent r²SCAN hybrid (18.4% exact exchange, which is 1/ε∞ in r²SCAN) are single points on those. Each supercell's energy follows our DFT code's search for lower electronic states, magnetic ones included. The reference is a perfect supercell of 576 atoms with the same length along the line. Forces are under 0.02 eV/Å, at the k-point (¼, ¼, ¼). Charged cells have Kumagai and Oba's correction, with r²SCAN's static permittivity (a mean of 8.5), and the two cells are aligned by the potential at the atoms farthest from the cores. A charge counts only where our own test finds its carriers bound to the defect, and not spread through the cell or along a core. A carrier that only a hybrid's own relaxation would trap is missed.", "search": "At the core the learned potential PET-MAD made 55 relaxations, from unlike sites and from random leaps. At each charge of the main search another learned potential relaxed 35 starts. DFT relaxed 25 structures: the lowest of those and some sites picked for their strain or bonding, and at other charges its own lowest and some with a bond opened. The perfect crystal was searched likewise, with 10 in DFT. At the charge +1 in the perfect crystal, r²SCAN's lowest state is a triplet, but the energy in HSE06 is that of another structure (3 Zn + 1 S at 2.39–2.42 Å), which in r²SCAN has no net spin and lies 0.20 eV higher.", "known_errors": "This kind of calculation missed its small check against measurements. In Si, r²SCAN binds neutral O 44% and neutral B 90% more strongly than measured, and neutral Au 53% more weakly, though measurements average over sites. A weaker check of sites, mostly against images of nitride alloys, passed with 9 of 10: in eight cases in GaN, AlN and diamond (four from one experiment) r²SCAN puts the solute on the observed side of the core, as its size alone would, and in GaN it picks the dislocation that gathers more Al, but not the one that gathers more Mg. Binding energies in other hosts, and the charge levels, are unchecked. In 15 repeats, a cell with 1.8 times the atoms changed r²SCAN's binding by 0.025 eV (3%) on average, and by up to 0.08 eV (20%) for a charged dopant in GaAs. In 5, a longer line changed it by 0.016 eV (1%) on average. In 29 random cases, two searches from different seeds, one twice as wide and neither with exchanges of atoms, gave main values within 0.05 eV in 25. For a vacancy and an interstitial in SiC they differed by 0.6 and 0.7 eV (19 and 66%). In 6 cases the energy at some charge differed by over 0.1 eV, so the other charges and the levels are less sure. On 67 bindings in 14 semiconductors, r²SCAN in VASP differed by 0.024 eV (2%) on average, and at most by 0.18 eV (43%), for Cu in InP. That leaves out five in which VASP ended in another spin state, and those in which it gave no value. In 58 tests of r²SCAN, PBEsol and RPBE on small cells, these settings gave forces within 0.5% of those at 600 eV with the default cores.", "doubts": ["A charged defect's binding here includes the electrostatic potential of a charged line, which depends on the distance to the other core, and in a real crystal on its screening."], "charge": {"at_the_core": 1, "in_the_perfect_crystal": -1}, "binding_energy_eV": {"r²SCAN": 0.89, "HSE06": 1.36, "dielectric-dependent r²SCAN hybrid": 1.13}, "agreement": "All find attraction. They span 0.47 eV, or 42% of their mean size.", "by_charge": {"+3": {"r²SCAN at the core": "2 S + 2 Zn at 2.31–2.58 Å, 0.0 μB, but not stable while the clean core is neutral, so the core itself may hold these carriers", "r²SCAN in the perfect crystal": "leaves holes in a band"}, "+2": {"r²SCAN at the core": "1 S + 3 Zn at 2.31–2.73 Å, 1.0 μB, but not stable while the clean core is neutral, so the core itself may hold these carriers", "r²SCAN in the perfect crystal": "not calculated"}, "+1": {"r²SCAN at the core": "3 Zn + 1 S at 2.36–2.43 Å, 0.0 μB", "r²SCAN in the perfect crystal": "4 Zn at 2.40–2.54 Å, 2.0 μB", "binding_eV": {"r²SCAN": 2.86, "HSE06": 3.17}}, "0": {"r²SCAN at the core": "3 Zn at 2.32–2.33 Å, 1.0 μB", "r²SCAN in the perfect crystal": "4 Zn at 2.37–2.46 Å, 1.0 μB", "binding_eV": {"r²SCAN": 0.6}}, "−1": {"r²SCAN at the core": "4 Zn at 2.33–2.37 Å, 0.0 μB", "r²SCAN in the perfect crystal": "4 Zn at 2.33 Å, 0.0 μB", "binding_eV": {"r²SCAN": -0.24, "HSE06": -0.26}}}, "charge_levels": {"about": "Transitions between the charges that count, in eV above the perfect crystal's valence edge, so with no shallow, hydrogen-like ones. HSE06 has only the charges that r²SCAN makes stable, or nearly so, in or near its gap, at the core or in the crystal. The core's are given only within the window in which the clean core stays neutral, as judged by the clean array's bands and by opening or forming a bond to trap two carriers, with like trials of one.", "r²SCAN": {"crystal's_gap": 2.71, "in_the_perfect_crystal": {"+1/0": 0.08, "0/−1": 0.66}, "window": [0.99, 2.47], "at_the_core": {"+1/−1": 1.92}, "binding_eV_with_the_Fermi_level_at_the_window's_ends": [1.62, -0.24]}, "HSE06": {"crystal's_gap": 3.38, "in_the_perfect_crystal": {"+1/0": 0.52, "0/−1": 1.05}, "window": [1.42, 3.14], "at_the_core": {"+1/−1": 2.5}, "binding_eV_with_the_Fermi_level_at_the_window's_ends": [1.9, -0.26]}}, "by_place": {"about": "r²SCAN's binding at each unlike place that it relaxed, with the charge −1 there and in the perfect crystal. It leaves out 3 where the defect didn't hold that charge or the other dislocation changed, which may be lower.", "columns": ["x from the core's middle (Å)", "y", "the clean site's volume (% over the crystal's)", "nearest atoms", "binding (eV)"], "rows": [[-9.4, -9.5, 0.1, "4 Zn at 2.33–2.34 Å", 0.0, "between the dislocations"], [2.1, 3.0, 2.2, "4 Zn at 2.33–2.37 Å", -0.24], [-1.3, 3.0, 4.0, "4 Zn at 2.33–2.37 Å", -0.24], [1.5, -3.2, -2.3, "4 Zn at 2.31–2.36 Å", -0.55], [0.3, -0.1, 10.1, "4 Zn at 2.30–2.41 Å", -0.8]]}, "structures_in_r²SCAN": {"about": "Of the main states. Atoms are given in Å from the guest, with z along the line, and at the core y normal to {111}. The crystal's nearest neighbours are 2.33 Å apart. A Löwdin charge depends on its basis, and suits only a comparison of the two places.", "clean_core": {"period_ang": 3.81, "in_7.62_ang_of_line": {"rings_of_3_4_5_or_7_atoms": {}, "atoms_without_their_four_usual_neighbours": {"S bonded to 3 Zn": 2}}, "shortest_and_longest_bonds_ang": {"Zn–S": [2.24, 2.51]}, "least_and_greatest_bond_angle_deg": [86, 135]}, "at_the_core": {"ang_from_the_core's_middle": 0.4, "side": "level with its middle", "clean_site's_Voronoi_volume_percent_over_the_crystal's": 10.1, "clean_site's_neighbours": {"Zn": 3}, "electron's_potential_energy_at_the_clean_site_over_the_far_atoms'_eV": 1.51, "nearest_atoms": "3 Zn + 1 S at 2.36–2.43 Å", "ang_off_its_site": 1.16, "host_atoms_that_moved_over_0.3_bonds": 1, "Lowdin_charge_e": -0.83, "moment_added_to_the_cell_muB": 0.0, "charge_correction_eV": 0.1, "atoms": ["As 0.00 0.00 0.00", "Zn -2.14 0.98 -0.21", "S 0.07 -0.04 2.38", "Zn 0.07 -2.33 -0.54", "Zn 2.05 0.88 -0.95", "S 3.35 0.09 0.90", "Zn 2.17 0.90 2.72", "S 1.24 -3.18 1.27", "S -3.25 0.15 1.66", "S -1.74 3.30 0.11", "S -2.16 -3.04 -0.41", "S -3.14 0.18 -2.17", "Zn 0.10 -2.30 3.09", "S 0.08 0.04 -3.91", "S 1.76 3.20 -1.47", "Zn 0.56 3.91 0.38", "Zn -1.94 0.89 3.47", "S 1.15 -3.06 -2.49", "Zn -3.21 -2.18 1.49", "Zn 3.36 -2.23 1.07"]}, "in_the_perfect_crystal": {"nearest_atoms": "4 Zn at 2.33 Å", "ang_off_its_site": 0.0, "host_atoms_that_moved_over_0.3_bonds": 0, "Lowdin_charge_e": -1.52, "moment_added_to_the_cell_muB": 0.0, "charge_correction_eV": 0.09, "atoms": ["As 0.00 0.00 0.00", "Zn -1.10 0.78 1.90", "Zn -1.10 0.78 -1.90", "Zn 2.20 0.78 0.00", "Zn 0.00 -2.33 0.00", "S -0.01 0.00 3.85", "S -0.01 0.00 -3.85", "S -2.22 -3.16 0.00", "S 2.24 3.15 0.00", "S -3.34 0.01 1.93", "S -3.34 0.01 -1.93", "S 3.35 0.00 1.92", "S 3.35 0.00 -1.92", "S -1.12 3.15 1.93", "S -1.12 3.15 -1.93", "S 1.11 -3.16 1.92", "S 1.11 -3.16 -1.92"]}}, "run_times": ["r²SCAN relaxation of the host alone in the dipole's cell, with a search for lower electronic states, in our DFT code (576 atoms): 43 s on one H100.", "a search of a defect's sites and shapes, with the learned potential PET-MAD, 2 runs (576 atoms): 222 to 546 s each on 16 vCPUs (AMD EPYC 9755).", "r²SCAN relaxation of the defect in the dipole's cell, with a search for lower electronic states, in our DFT code, 25 runs (576 atoms): 43 to 350 s each on one H100.", "relaxations with a learned potential, and not DFT, 9 runs (576 atoms): 2 to 13 s each on one shared H100.", "r²SCAN relaxation of the host after the guest has left, in the dipole's cell, with a search for lower electronic states, in our DFT code, 7 runs (576 atoms): 44 to 65 s each on one H100.", "HSE06 single point of the defect in the dipole's cell, with a search for lower electronic states, in our DFT code, 4 runs (576 atoms): 104 to 107 s each on one H100.", "HSE06 single point of the host alone in the dipole's cell, with a search for lower electronic states, in our DFT code (576 atoms): 93 s on one H100.", "r²SCAN relaxation of carriers that the clean core traps, in the dipole's cell, with a search for lower electronic states, in our DFT code, 7 runs (576 atoms): 48 to 412 s each on one H100.", "HSE06 single point of carriers that the clean core traps, in the dipole's cell, with a search for lower electronic states, in our DFT code, 3 runs (576 atoms): 89 to 92 s each on one H100.", "dielectric-dependent r²SCAN hybrid single point of the defect in the dipole's cell, with a search for lower electronic states, in our DFT code (576 atoms): 140 s on one H100.", "dielectric-dependent r²SCAN hybrid single point of the host alone in the dipole's cell, with a search for lower electronic states, in our DFT code (576 atoms): 127 s on one H100.", "r²SCAN relaxation of the host alone in the perfect supercell, with a search for lower electronic states, in our DFT code (576 atoms): 36 s on one H100.", "r²SCAN relaxation of the defect in the perfect supercell, with a search for lower electronic states, in our DFT code, 10 runs (576 atoms): 44 to 902 s each on one H100.", "HSE06 single point of the defect in the perfect supercell, with a search for lower electronic states, in our DFT code, 4 runs (576 atoms): 101 to 129 s each on one H100.", "HSE06 single point of the host alone in the perfect supercell, with a search for lower electronic states, in our DFT code (576 atoms): 92 s on one H100.", "dielectric-dependent r²SCAN hybrid single point of the defect in the perfect supercell, with a search for lower electronic states, in our DFT code (576 atoms): 144 s on one H100.", "dielectric-dependent r²SCAN hybrid single point of the host alone in the perfect supercell, with a search for lower electronic states, in our DFT code (576 atoms): 130 s on one H100."]}